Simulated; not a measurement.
{"formula": "KCuZrSe3", "space_group": "Cmcm", "property": "self-trapping of a carrier as a small polaron", "of": {"carrier": "hole"}, "method": {"name": "r²SCAN supercell at one k-point, searched from several distortions in PBEsol, with the carrier's self-interaction avoided by taking its energy from an orbital of the distorted, neutral cell and its forces from a run with a twentieth of it", "program": "VASP 6.6.1, with our DFT code for the permittivities", "known_error": "In 34 cases in oxides and halides, of which only three were free holes, it agreed with measurement on whether a carrier traps itself."}, "notes": ["A starting distortion around a single atom was calculated for Se and Cu, and for no other element.", "Only a few of the crystal's bonds and sites were distorted, so a trap elsewhere isn't ruled out.", "The remaining notes are on the crystal's structure and ground state.", "r²SCAN puts Cu's and Ag's filled d levels too high, so such a compound's gap is typically 0.6 to 1.1 eV too narrow, and can close."], "values": {"trapping_energy_eV": 0.0}, "structure": {"cell": {"a": 3.898, "b": 14.682, "c": 10.206}, "sites": [["K", "4c", 0, 0.2519, 0.25], ["Cu", "4c", 0, 0.5328, 0.25], ["Zr", "4a", 0, 0, 0], ["Se", "4c", 0, 0.9328, 0.25], ["Se", "8f", 0, 0.3765, 0.5541]], "relaxed_in": "r²SCAN", "starting_structure": "a calculated one from the Materials Project"}, "ground_state": {"method": "r²SCAN", "program": "our DFT code", "energy_above_hull_meV_per_atom": 0, "magnetic_order": "none"}, "notes_on_the_results": {"notes": ["The supercell has 60 atoms, and its images lie 10.2 Å apart. In that cell, at one mean-value k-point, away from Γ, VASP relaxed six starting distortions with PBEsol, in which none bound the hole, and then the likeliest of them with r²SCAN. In r²SCAN, at that k-point, the undistorted cell's highest filled orbital is 50% on Se and 45% on Cu, counting only what lies within spheres about the atoms.", "No self-trapped hole was found. From the likeliest starting structure it spread too far to count as localised in both functionals, even when the forces that it exerts on the atoms were artificially increased. So the trapping energy is given as 0. A large polaron, wider than the cell, isn't ruled out."]}, "run_times": {"this_property": ["Our DFT code, r²SCAN single point (12 atoms, 48 k-points): 15 s on 4 vCPUs (Intel Xeon Platinum 8488C).", "Our DFT code, r²SCAN DFPT permittivity and Born charges with their ground state (12 atoms, 48 k-points): 2.6 min on 16 vCPUs (AMD EPYC).", "Our DFT code, r²SCAN DFPT Γ-point phonons with their ground state (12 atoms, 48 k-points): 41 min on 16 vCPUs (Intel Xeon).", "pydefect, finite-size charge corrections: 4 s on 4 vCPUs (AMD EPYC)."]}}